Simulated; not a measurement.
{"material": "amorphous SiO₂/largely crystalline HfO₂ with an oxide layer of 50% Ge and 50% La, at 3.6×10¹⁴ cations/cm²", "family": "thinner and thicker dipole layers between amorphous silica and largely crystalline hafnia", "design": {"dopant": "La", "codopant": "Ge", "share": 50, "cations": 4}, "added_cations_1e14_per_cm2": {"Ge": 1.81, "La": 1.81}, "method": "Learned potentials made this structure. NEP89 quenched the two films, and PET-MAD relaxed them, and then, with every mass set to 25 u, melted the middle of the stack at 5000 K, held it at 3200 K for 4.5 ps, cooled it to 1400 K in 9 ps and then to 100 K, and relaxed it. r²SCAN at 500 eV (PAW, Γ point, dipole correction) then relaxed it for up to 12 steps, towards 0.12 eV/Å. Atoms tagged 0 stayed where the potentials put them, and those tagged 2 moved as one body. The undoped stacks' and crystalline oxides' values were calculated beforehand in the DFT code, with the same PAW files. A threshold shift is the vacuum step of a blank, which is the same stack with a layer of HfO₂, less this stack's. The blank's layer has as many cations as this one. What HSE06 adds to the blank is taken from a blank with eight. No cell was tested for whether bonds still join the silica to the hafnia.", "check_against_measurements": "At this dose the method failed its check. With La, Al and Y, mean shifts from the blank were 0.165 V off, where predicting no shift gives 0.166, though the three came out in the measured order. From the stack with no layer, which wasn't the check's zero, they were 0.05 V off. The measured values were interpolated or scaled from other doses, and the other elements and quantities are unchecked at this one. No measured shift was compared for Ge. Measured with La alone, in other stacks: −55 mV for each 10¹⁴/cm² (Suarez-Segovia et al., IEEE Electron Device Letters), and −0.35 V from a cap of unknown dose (Sato et al., VLSI Symposium 2008).", "limits": "There is no silicon channel, gate metal or fixed charge, and the layer was put at the interface by hand. The potentials have no explicit long-range electrostatics. PET-MAD's energies favour large dipoles more than r²SCAN's do, so it probably exaggerates differences between layers. The slab's free faces can set its gap. The melt's height is fixed by an assumed volume for each oxide, which the added thickness mostly repeats.", "note": "This is one small glass. Its step scatters from glass to glass by 0.6 to 1.2 V, depending on the layer, so only the mean of many is a prediction. A state's shares are as the DFT code divides it among the atoms, and another division would give other shares.", "zero_of_the_shifts": "The blank only adds HfO₂ to HfO₂, which should shift nothing, yet its vacuum step lies 0.21 ± 0.05 V from that of the stack with no layer, for an unknown cause. So the zero of these shifts is unsure by about that much, and those from the blank were mostly more negative than the measured ones.", "threshold_shift_of_all_cells_V": {"mean": -0.225, "standard_error": 0.069, "cells": 127, "mean_from_the_stack_with_no_layer": -0.007}, "r2SCAN": {"vacuum_step_hafnia_less_silica_eV": -1.473, "slab_gap_eV": 4.252, "highest_filled_state_shares": {"Si": 0.0, "O": 0.95, "Hf": 0.05, "Ge": 0.0, "La": 0.0}, "lowest_empty_state_shares": {"Si": 0.0, "O": 0.44, "Hf": 0.56, "Ge": 0.0, "La": 0.0}, "threshold_shift_V": -0.24, "largest_force_left_eV_per_angstrom": 0.087, "dopants": {"Ge": {"effective_coordination_number": 3.97, "oxygen_bond_angstrom": 1.751, "share_of_its_oxygens_on_Si": 0.14, "share_of_its_oxygens_on_Hf": 0.57}, "La": {"effective_coordination_number": 4.94, "oxygen_bond_angstrom": 2.398, "share_of_its_oxygens_on_Si": 0.2, "share_of_its_oxygens_on_Hf": 0.8}}, "Si_O_Si_bridges": 44, "oxygens_on_one_Si": 8, "O_O_bonds": 0}, "structure_from_the_learned_potentials": {"cell_angstrom": [10.5, 10.5, 29.0], "elements": "Si O Si O O O O Si Si Si O Si Si O O O O O Si O O O Si Si O O Si O O Si Si O Si O O O O O Si O O Si O O O O O Si Si O O O O Si Si O O O O O O Si Si O O O O Si O Si O O O Hf Hf O Hf Hf O Hf Hf O O O O O O O O O Hf Hf Hf O O O O O O O Hf Hf Hf Hf O O O O Hf O O O Hf O O Hf O O O O O Hf O O O O O Hf O O O O Hf O Hf Hf Hf Hf O O O O O Hf O O O Ge O O Ge La O La O", "tags": "11111001000011011001110101010110000100111000010100101100000111001011101122211121121121111122211112121112121211111212221211212212111211111211122111111111111", "positions_angstrom": [[6.332, 6.901, 9.98], [0.45, 0.075, 12.575], [1.933, 4.218, 10.979], [2.046, 1.476, 14.375], [7.329, 0.351, 10.294], [4.228, 0.771, 6.376], [3.615, 0.023, 8.73], [10.45, 6.504, 10.523], [8.544, 1.323, 6.491], [1.654, 8.799, 6.996], [7.317, 7.693, 6.473], [6.32, 3.353, 6.528], [7.859, 4.906, 11.244], [7.541, 3.74, 10.119], [10.498, 6.438, 8.917], [6.549, 5.889, 11.254], [8.978, 5.993, 10.888], [3.289, 8.769, 6.827], [4.272, 9.977, 7.345], [6.638, 8.419, 10.346], [2.976, 3.706, 14.742], [0.272, 1.298, 16.583], [1.027, 1.058, 6.207], [6.106, 3.256, 9.507], [3.034, 5.487, 8.392], [5.312, 2.326, 10.551], [7.544, 6.204, 7.115], [0.413, 7.962, 10.938], [8.376, 9.32, 8.356], [5.491, 1.589, 11.984], [8.506, 2.48, 12.722], [3.107, 3.1, 7.502], [0.102, 6.146, 7.337], [7.594, 2.522, 5.943], [7.888, 10.376, 6.076], [9.681, 2.118, 11.602], [9.104, 5.886, 6.808], [1.35, 9.315, 8.537], [2.886, 2.561, 13.552], [9.849, 10.495, 10.133], [0.877, 5.391, 11.343], [2.081, 4.222, 8.037], [1.308, 1.248, 7.812], [0.946, 4.78, 7.03], [2.177, 1.953, 5.429], [2.021, 3.266, 12.292], [8.712, 1.345, 8.136], [6.678, 9.716, 11.271], [7.343, 9.203, 7.076], [6.665, 4.953, 6.535], [6.996, 1.856, 12.545], [1.139, 9.95, 5.949], [5.339, 10.472, 11.785], [4.053, 5.55, 9.616], [8.544, 0.18, 9.26], [5.803, 9.532, 7.468], [6.145, 2.661, 8.006], [0.892, 7.412, 6.687], [7.179, 6.339, 8.694], [8.273, 4.098, 12.585], [1.557, 3.667, 9.507], [0.176, 0.853, 11.219], [2.012, 0.276, 8.924], [4.918, 3.121, 5.691], [3.354, 5.024, 10.984], [10.025, 1.533, 5.847], [1.635, 0.91, 10.39], [7.354, 8.625, 14.047], [5.231, 4.559, 9.255], [3.613, 2.255, 6.202], [4.725, 6.994, 9.71], [7.532, 9.254, 12.566], [2.071, 9.678, 21.722], [9.077, 8.007, 22.853], [0.338, 5.57, 21.244], [7.355, 3.676, 19.998], [9.128, 2.668, 20.681], [9.05, 0.732, 15.698], [9.087, 4.581, 21.75], [0.958, 8.659, 12.697], [5.55, 7.979, 19.075], [7.328, 6.762, 22.98], [3.902, 1.161, 20.404], [7.285, 1.105, 20.485], [5.575, 1.614, 22.427], [0.246, 8.98, 19.383], [0.363, 6.284, 19.289], [5.844, 8.826, 14.563], [8.498, 9.426, 14.938], [7.542, 1.545, 16.693], [3.818, 0.279, 22.26], [7.319, 0.278, 22.271], [5.575, 8.015, 22.846], [9.038, 10.024, 17.623], [3.755, 1.607, 16.767], [1.984, 7.258, 17.264], [1.969, 9.885, 17.735], [3.83, 9.201, 23.563], [0.296, 5.759, 15.485], [9.078, 1.611, 22.443], [0.219, 0.458, 18.532], [2.054, 2.327, 16.252], [3.909, 0.528, 18.399], [3.838, 5.573, 21.243], [3.823, 6.376, 19.296], [2.077, 1.615, 22.425], [7.385, 8.979, 19.414], [2.066, 7.108, 21.046], [9.605, 7.384, 15.197], [3.83, 3.684, 20.119], [7.337, 6.424, 19.341], [5.581, 9.936, 18.005], [2.082, 2.669, 20.578], [5.588, 4.587, 21.74], [10.452, 7.153, 13.41], [0.317, 0.277, 22.27], [5.568, 7.107, 21.04], [3.827, 6.76, 22.983], [9.134, 4.199, 17.459], [0.323, 9.197, 23.571], [3.548, 9.189, 15.721], [7.321, 0.356, 18.525], [7.317, 9.2, 23.571], [1.969, 1.728, 18.694], [2.087, 4.585, 21.741], [0.328, 6.756, 22.99], [3.989, 6.426, 15.118], [7.343, 5.571, 21.242], [0.34, 3.674, 20.185], [3.744, 9.013, 19.389], [5.79, 1.972, 18.683], [5.577, 9.68, 21.711], [7.411, 3.329, 17.804], [9.008, 1.803, 18.828], [0.189, 5.328, 17.431], [8.981, 7.788, 19.072], [5.56, 2.664, 20.636], [2.074, 8.01, 22.851], [4.324, 2.11, 12.966], [0.648, 8.894, 15.239], [0.293, 1.144, 20.483], [9.08, 7.104, 21.045], [9.071, 9.674, 21.725], [2.051, 7.96, 19.199], [6.082, 4.365, 16.977], [1.806, 4.132, 17.198], [2.63, 7.819, 13.028], [4.756, 7.918, 15.567], [9.389, 7.102, 17.234], [9.004, 1.98, 14.168], [1.982, 8.794, 16.326], [2.059, 5.827, 13.815], [5.351, 7.377, 17.162], [4.071, 5.156, 17.18], [7.832, 7.114, 14.324]]}, "structure_after_r2SCAN": {"cell_angstrom": [10.5, 10.5, 29.0], "elements": "Si O Si O O O O Si Si Si O Si Si O O O O O Si O O O Si Si O O Si O O Si Si O Si O O O O O Si O O Si O O O O O Si Si O O O O Si Si O O O O O O Si Si O O O O Si O Si O O O Hf Hf O Hf Hf O Hf Hf O O O O O O O O O Hf Hf Hf O O O O O O O Hf Hf Hf Hf O O O O Hf O O O Hf O O Hf O O O O O Hf O O O O O Hf O O O O Hf O Hf Hf Hf Hf O O O O O Hf O O O Ge O O Ge La O La O", "tags": "11111001000011011001110101010110000100111000010100101100000111001011101122211121121121111122211112121112121211111212221211212212111211111211122111111111111", "positions_angstrom": [[6.342, 6.912, 9.986], [0.484, 0.112, 12.589], [1.93, 4.219, 10.986], [2.206, 1.525, 14.427], [7.326, 0.357, 10.278], [4.228, 0.771, 6.376], [3.615, 0.023, 8.73], [10.484, 6.517, 10.523], [8.544, 1.323, 6.491], [1.654, 8.799, 6.996], [7.317, 7.693, 6.473], [6.32, 3.353, 6.528], [7.899, 4.958, 11.225], [7.586, 3.802, 10.08], [10.498, 6.438, 8.917], [6.56, 5.896, 11.257], [8.983, 6.1, 10.908], [3.289, 8.769, 6.827], [4.272, 9.977, 7.345], [6.648, 8.418, 10.397], [3.112, 3.782, 14.686], [0.509, 1.483, 16.603], [1.027, 1.058, 6.207], [6.146, 3.273, 9.506], [3.034, 5.487, 8.392], [5.416, 2.317, 10.569], [7.544, 6.204, 7.115], [0.565, 7.95, 10.894], [8.376, 9.32, 8.356], [5.598, 1.607, 12.013], [8.594, 2.541, 12.722], [3.107, 3.1, 7.502], [0.102, 6.146, 7.337], [7.594, 2.522, 5.943], [7.888, 10.376, 6.076], [9.73, 2.156, 11.575], [9.104, 5.886, 6.808], [1.35, 9.315, 8.537], [2.985, 2.6, 13.539], [9.839, 10.492, 10.156], [0.844, 5.358, 11.35], [2.081, 4.222, 8.037], [1.308, 1.248, 7.812], [0.946, 4.78, 7.03], [2.177, 1.953, 5.429], [2.085, 3.25, 12.28], [8.712, 1.345, 8.136], [6.745, 9.725, 11.302], [7.343, 9.203, 7.076], [6.665, 4.953, 6.535], [7.098, 1.885, 12.577], [1.139, 9.95, 5.949], [5.43, 10.486, 11.867], [4.052, 5.561, 9.616], [8.544, 0.18, 9.26], [5.803, 9.532, 7.468], [6.145, 2.661, 8.006], [0.892, 7.412, 6.687], [7.179, 6.339, 8.694], [8.339, 4.149, 12.554], [1.574, 3.663, 9.51], [0.183, 0.862, 11.222], [2.012, 0.276, 8.924], [4.918, 3.121, 5.691], [3.327, 5.078, 10.993], [10.025, 1.533, 5.847], [1.64, 0.894, 10.391], [7.598, 8.722, 14.042], [5.215, 4.544, 9.287], [3.613, 2.255, 6.202], [4.738, 7.0, 9.702], [7.707, 9.317, 12.539], [2.395, 9.852, 21.724], [9.401, 8.18, 22.854], [0.662, 5.744, 21.246], [7.673, 3.838, 20.01], [9.454, 2.843, 20.692], [9.323, 0.852, 15.688], [9.41, 4.754, 21.751], [1.184, 8.737, 12.582], [5.792, 8.174, 19.073], [7.651, 6.935, 22.982], [4.207, 1.349, 20.412], [7.582, 1.26, 20.486], [5.899, 1.788, 22.428], [0.532, 9.165, 19.409], [0.7, 6.459, 19.297], [6.084, 8.891, 14.548], [8.712, 9.558, 14.93], [7.858, 1.701, 16.709], [4.142, 0.452, 22.261], [7.643, 0.452, 22.272], [5.898, 8.188, 22.847], [9.328, 10.175, 17.631], [4.05, 1.8, 16.755], [2.246, 7.427, 17.282], [2.232, 10.065, 17.709], [4.153, 9.374, 23.564], [0.589, 5.912, 15.485], [9.401, 1.784, 22.444], [0.5, 0.631, 18.536], [2.309, 2.466, 16.276], [4.232, 0.739, 18.392], [4.161, 5.747, 21.244], [4.161, 6.559, 19.302], [2.4, 1.788, 22.426], [7.662, 9.132, 19.409], [2.39, 7.281, 21.047], [9.885, 7.526, 15.202], [4.152, 3.866, 20.107], [7.692, 6.558, 19.347], [5.868, 10.102, 18.01], [2.403, 2.839, 20.583], [5.912, 4.761, 21.741], [10.737, 7.281, 13.413], [0.64, 0.45, 22.271], [5.892, 7.28, 21.042], [4.151, 6.933, 22.985], [9.472, 4.363, 17.482], [0.647, 9.37, 23.572], [3.797, 9.302, 15.703], [7.613, 0.51, 18.531], [7.64, 9.373, 23.572], [2.275, 1.9, 18.684], [2.41, 4.758, 21.742], [0.652, 6.929, 22.991], [4.219, 6.526, 15.15], [7.666, 5.744, 21.244], [0.662, 3.848, 20.192], [4.012, 9.212, 19.382], [6.082, 2.13, 18.689], [5.9, 9.853, 21.712], [7.749, 3.488, 17.813], [9.307, 1.959, 18.852], [0.512, 5.508, 17.43], [9.256, 7.944, 19.07], [5.88, 2.836, 20.645], [2.397, 8.184, 22.852], [4.428, 2.166, 12.964], [0.868, 9.064, 15.266], [0.619, 1.328, 20.489], [9.404, 7.277, 21.046], [9.395, 9.848, 21.726], [2.305, 8.148, 19.207], [6.414, 4.541, 17.028], [2.113, 4.293, 17.197], [2.867, 7.93, 12.947], [4.993, 8.025, 15.572], [9.698, 7.264, 17.238], [9.155, 2.092, 14.162], [2.226, 8.952, 16.323], [2.324, 5.932, 13.765], [5.62, 7.538, 17.166], [4.374, 5.289, 17.232], [8.119, 7.226, 14.317]]}, "run_times": ["melt and quench of 2 cells with the learned potential PET-MAD, 64 runs (155 atoms): 2,180 to 5,433 s each on 4 vCPUs (AMD EPYC, Intel Xeon).", "r²SCAN relaxation, 128 runs (155 atoms): 104 to 811 s each on 16 vCPUs (AMD EPYC, Intel Xeon).", "HSE06 single point, 4 runs (155 atoms): 494 to 588 s each on 16 vCPUs (AMD EPYC)."]}